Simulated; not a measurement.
{"material": "amorphous Ge₂₇Ag₂₀Ga₁₉Se₃₄", "nominal_atomic_percent": {"Ag": 20.0, "Ga": 19.0, "Ge": 27.0, "Se": 34.0}, "how_its_cells_were_made": "The learned potential PET-MAD-S 1.6 cooled 6 melts of about 100 atoms (starting temperature 900 to 1000 K) at 7 to 8 K/ps, under 1 GPa and with its pressure corrected to DFT's, to 45% of their starting temperature, and then to 300 K in a few ps. VASP, in r²SCAN+rVV10 without spin, then relaxed each glass's atoms and volume at 0 K. The melts were cooled under a load, which was chosen to bring six trial glasses near their measured densities. So fast a quench leaves more disorder than a real glass has, and the composition may really crystallise or unmix.", "cell": "Number 1 of 6. One cell's values scatter about the glass's.", "atoms_in_the_cell": {"Ag": 19, "Ga": 19, "Ge": 26, "Se": 33}, "structure": {"method": "A learned potential's quench, last relaxed in r²SCAN+rVV10 by our DFT code.", "cubic_cell_side_angstrom": 13.017, "positions_angstrom": {"Ag": [[10.61, 1.81, 3.19], [6.41, 12.89, 9.53], [0.79, 9.72, 6.05], [1.1, 0.81, 6.18], [4.38, 11.83, 3.3], [6.06, 0.61, 12.2], [4.01, 11.76, 13.0], [12.9, 0.54, 2.23], [3.85, 0.57, 5.6], [7.31, 7.46, 10.53], [12.31, 9.7, 8.5], [11.8, 1.74, 12.0], [11.27, 7.56, 11.46], [0.24, 2.65, 4.12], [12.35, 3.23, 1.39], [2.05, 5.28, 10.96], [7.47, 1.58, 1.61], [2.5, 1.06, 3.19], [1.8, 11.5, 1.89]], "Ga": [[12.71, 4.29, 7.61], [2.7, 12.3, 9.57], [10.98, 9.76, 5.77], [13.02, 3.98, 11.82], [7.07, 3.36, 5.59], [6.1, 12.11, 7.12], [2.98, 3.17, 11.97], [5.75, 6.96, 3.89], [1.72, 9.05, 11.71], [9.1, 10.3, 9.52], [9.95, 0.2, 6.05], [8.74, 0.41, 10.13], [8.93, 11.16, 12.86], [11.28, 6.05, 4.32], [1.95, 11.87, 4.63], [1.1, 6.2, 1.7], [3.73, 4.87, 8.46], [3.41, 9.52, 2.01], [4.95, 0.74, 1.64]], "Ge": [[6.51, 12.39, 4.71], [0.41, 0.01, 12.87], [7.17, 6.24, 8.32], [5.14, 2.84, 8.82], [4.3, 0.54, 8.15], [7.87, 10.97, 3.05], [6.59, 11.16, 12.35], [4.13, 4.81, 3.7], [3.54, 10.07, 5.35], [5.66, 5.25, 12.74], [5.94, 10.03, 1.54], [12.04, 0.29, 4.76], [4.03, 8.07, 8.35], [8.56, 6.97, 1.01], [5.3, 9.77, 7.06], [1.55, 8.04, 7.92], [9.44, 5.49, 2.8], [7.33, 3.77, 8.01], [12.67, 1.08, 9.57], [11.84, 9.24, 2.3], [9.47, 3.31, 9.29], [1.9, 4.12, 2.86], [12.65, 11.03, 4.0], [7.61, 5.39, 4.34], [8.24, 6.85, 6.2], [3.38, 2.77, 1.37]], "Se": [[9.21, 11.08, 7.04], [2.47, 0.63, 11.66], [0.22, 10.56, 12.89], [3.48, 8.02, 3.99], [11.45, 3.93, 5.59], [8.09, 5.59, 12.11], [10.65, 7.3, 6.3], [2.75, 7.66, 0.44], [8.09, 1.31, 4.7], [1.65, 5.7, 7.14], [9.29, 2.39, 11.49], [10.25, 8.32, 9.21], [9.59, 9.27, 3.64], [3.47, 10.21, 10.58], [11.31, 4.87, 9.53], [4.62, 3.11, 5.38], [0.17, 7.4, 3.71], [0.52, 12.0, 8.47], [9.76, 8.85, 0.17], [10.44, 1.28, 8.26], [9.29, 12.55, 1.79], [5.73, 3.75, 1.86], [4.32, 6.57, 10.27], [6.9, 8.82, 5.44], [5.03, 6.28, 6.91], [9.55, 3.47, 1.57], [12.19, 5.89, 0.27], [6.77, 9.97, 10.22], [0.7, 7.43, 10.21], [5.39, 2.93, 11.28], [1.17, 2.46, 8.22], [6.26, 7.55, 1.44], [10.37, 11.75, 10.99]]}}, "density": {"method": "The volume that VASP's r²SCAN+rVV10 gave after the learned potential's quench.", "known_error": "It was about 4% under the measured density in 32 chalcogenide glasses and films.", "g_per_cm3": 5.92}, "thermal_conductivity": {"method": "Calculated by the harmonic theory of Allen and Feldman, in r²SCAN+rVV10 without spin, by our plane-wave PAW DFT code. That relaxed the cell's atoms again at its volume, to 0.003 eV/Å, and found its force constants by perturbation theory, at 420 eV and Γ. They were interpolated to 4×4×4 wavevectors. The long-ranged forces of the Born charges are left out in this cell, and the levels there are smeared by 0.05 eV. A mode's diffusivity sums its couplings to the others by the heat flux, and we gave that sum's delta function a Gaussian's standard deviation of 0.43 meV, which is four spacings of the lower half of the modes. The modes have Bose–Einstein statistics, and the structure is frozen at every temperature. Anharmonicity, the long free paths of sound waves, any electrons' heat and a film's interfaces are left out.", "known_error": "It usually reads low, and it failed its check on changes. For about 35 chalcogenide glasses and films at room temperature, it gave a median of about 0.75 of the measured value, and 0.6 to 1.15 for eight in ten. Most bulk selenides read about 0.7, as did Ge₂Sb₂Te₅, the best-measured film, while one laboratory's films and two Te-rich glasses mostly read high. It followed the changes among bulk Ge–Ga–Se glasses, but among like tellurides it did worse than assuming none. Other temperatures are unchecked, and many such glasses soften or crystallise below 600 K.", "at_300_k_w_per_m_k": 0.269, "along_x_y_and_z_at_300_k_w_per_m_k": [0.251, 0.288, 0.268], "by_temperature_w_per_m_k": {"100 K": 0.234, "150 K": 0.254, "200 K": 0.263, "250 K": 0.267, "300 K": 0.269, "400 K": 0.272, "500 K": 0.273, "600 K": 0.273}, "notes_on_the_results": {"cautions": ["Its response to a field was very uneven, or off by over 10% by the program's estimate, so it was run again without the field."]}}, "run_times": ["r²SCAN+rVV10 relaxation, perturbation theory with a field and Allen–Feldman sums in our DFT code (97 atoms): 1,176 s on 16 vCPUs (AMD EPYC).", "r²SCAN+rVV10 relaxation, perturbation theory and Allen–Feldman sums in our DFT code (97 atoms): 961 s on 16 vCPUs (AMD EPYC)."]}